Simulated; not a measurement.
{"formula": "Y3Rh4Zn4", "space_group": "Immm", "property": "relaxed structure and formation energy", "method": {"name": "r²SCAN", "program": "dft", "known_error": "On alloys and other crystals with few anions or none in our tests, it missed measured formation enthalpies by 0.05 eV per atom and volumes by 1.5% on average. Its competing phases and elements may have used any of our builds. Put on one zero, their energies agreed within 0.13 meV per atom in nine of ten, but about one magnetic run in fifty ended in another state."}, "notes": ["A learned potential took the relaxation's first steps, and DFT finished it. No distortion of lower symmetry was looked for, except any that an order of spins or orbitals brings, so the crystal may be unstable against one.", "The hull is built from a list of measured and predicted phases of these elements, in the same method. Most of those were relaxed by a learned potential and then loosely by DFT, which in a few left the potential's cell as it was.", "In our tests the cohesive energies of 22 transition metals missed by 0.4 eV per atom on average, and a compound carries its elements' errors in proportion.", "The states at the Fermi level are averaged over about 0.1 eV.", "A label such as Y1 counts that element's sites, in the structure's order.", "The formation energy is relative to hcp Y (ferromagnetic in r²SCAN, unlike the real metal; the moments lower that metal by about 40 meV per Y atom), fcc Rh and hcp Zn.", "Our list of phases has no other structure of this formula, so none was compared."], "structure": {"cell": {"a": 4.085, "b": 7.02, "c": 13.832}, "sites": [["Y", "2a", 0, 0, 0], ["Y", "4j", 0.5, 0, 0.374], ["Rh", "4h", 0, 0.1889, 0.5], ["Rh", "4i", 0, 0, 0.2214], ["Zn", "8l", 0, 0.3096, 0.328]], "relaxed_in": "r²SCAN", "before_relaxation": {"source": "a calculated one from the Alexandria database", "space_group": "Immm", "cell": {"a": 4.124, "b": 7.076, "c": 13.961}, "sites": [["Y", "2a", 0, 0, 0], ["Y", "4j", 0.5, 0, 0.3749], ["Rh", "4h", 0, 0.1903, 0.5], ["Rh", "4i", 0, 0, 0.2207], ["Zn", "8l", 0, 0.3083, 0.3277]]}}, "values": {"formation_energy_eV_per_atom": -0.649, "energy_above_hull_meV_per_atom": 50, "cohesive_energy_eV_per_atom": 4.29, "band_gap_eV": 0.0, "states_at_fermi_level_per_eV_per_atom": 0.42, "unenhanced_sommerfeld_coefficient_mJ_per_K2_per_mol_of_atoms": 0.98, "density_g_per_cm3": 7.87, "volume_Å3_per_atom": 18.03, "magnetic_order": "none", "dimensions_of_bonding": 3, "is_polar": false, "nearest_neighbours_Å": {"Rh–Zn": 2.53, "Y–Rh": 2.94}, "neighbours": {"Y1": "6 Rh (4 at 2.99 and 2 at 3.06 Å) and 8 Zn at 3.41 Å", "Y2": "6 Rh (2 at 2.94 and 4 at 2.99 Å), 6 Zn (4 at 3.05 and 2 at 3.10 Å) and 1 Y at 3.49 Å", "Rh1": "2 Zn at 2.53 Å, 1 Rh at 2.65 Å and 6 Y at 2.99 Å", "Rh2": "6 Zn (4 at 2.53 and 2 at 2.63 Å) and 3 Y (2 at 2.94 and 1 at 3.06 Å)", "Zn": "4 Rh (3 at 2.53 and 1 at 2.63 Å), 3 Zn (1 at 2.67 and 2 at 3.09 Å) and 5 Y (2 at 3.05, 1 at 3.10 and 2 at 3.41 Å)"}, "lowest_mixture_of_other_formulas": [{"formula": "YRhZn", "space_group": "Pnma", "share_of_atoms": 0.74, "formation_energy_eV_per_atom": -0.753, "structure_is_from": "the Materials Project"}, {"formula": "Rh3Zn4", "space_group": "R-3", "share_of_atoms": 0.182, "formation_energy_eV_per_atom": -0.451, "structure_is_from": "Alexandria"}, {"formula": "Y2Rh3Zn", "space_group": "R-3m", "share_of_atoms": 0.078, "formation_energy_eV_per_atom": -0.77, "structure_is_by_analogy": true}], "energy_above_that_mixture_meV_per_atom": 50}, "notes_on_the_results": {"notes": ["No lower state came from starting with parallel or opposed spins."]}, "run_times": {"relaxation_and_ground_state": ["The learned potential PET-MAD, first guess at the structure, which DFT may not use (11 atoms): 13 s on 4 vCPUs (AMD EPYC).", "r²SCAN single point, 9 runs (11 atoms): from 11 s (160 k-points, light settings) to 28 s (160 k-points, spin-polarised, light settings) on 4 vCPUs (AMD EPYC), summing to 2.8 min.", "r²SCAN single point, 3 runs (spin-polarised, light settings): from 15 s (11 atoms, 160 k-points) to 21 s (22 atoms, 96 k-points) on 16 vCPUs (AMD EPYC), summing to 54 s.", "r²SCAN relaxation (11 atoms, 192 k-points, 6 steps): 12 s on 16 vCPUs (AMD EPYC).", "r²SCAN single point with band energies (11 atoms, 240 k-points, bands at 171 k-points): 13 s on 16 vCPUs (AMD EPYC).", "Together these used 33 vCPU-minutes."]}}